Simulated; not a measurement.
{"formula": "BN0.923P0.077", "space_group": "F-43m", "property": "random alloy", "of": {"alloy": "BN1-xPx", "x": 0.077}, "method": {"name": "r²SCAN on a special quasirandom cell of 130 atoms, at 0 K and without the entropy of mixing; the gap is HSE06's without spin–orbit coupling, self-consistent on one k-point, plus what a dense mesh adds in the end members, and with degenerate band edges averaged", "program": "The DFT code, and icet 4.0 for the arrangement", "known_error": "In our tests on 14 alloys of tetrahedral semiconductors, the gap (with spin–orbit coupling, where that was calculated) was on average 0.2 eV narrower than the measured one (mostly at low temperature)."}, "notes": ["In our tests two codes' mixing energies differed by up to 1.3 meV per atom, which here would be 0.04 eV in the interaction parameter.", "The distances are means over each shared site's 4 nearest atoms.", "Coordinates of k are in the reciprocal axes of the conventional cell."], "structure": {"cell": {"a": 3.693}, "sites": [["B", "4a", 0, 0, 0], [{"N": 0.923, "P": 0.077}, "4c", 0.25, 0.25, 0.25]], "relaxed_in": "r²SCAN", "starting_structure": "one between the relaxed BN and BP, both begun in the structure of BN, which is a measured one from the Crystallography Open Database"}, "values": {"band_gap_eV": 4.14, "band_gap_with_spin_orbit_eV": 4.14, "gap_type": null, "bowing_at_this_x_eV": null, "end_members_gaps_in_this_structure_eV": {"BN": 5.79, "BP": 1.96}, "mixing_energy_meV_per_atom": 180.6, "interaction_parameter_eV_per_shared_site": 5.086, "formation_energy_eV_per_atom": -1.075, "density_g_per_cm3": 3.45, "volume_Å3_per_atom": 6.29, "volume_above_vegards_law_percent": 1.0, "mean_nearest_neighbour_distances_Å": {"B–N": 1.58, "B–P": 1.8}}, "ground_state": {"method": "r²SCAN", "program": "dft", "energy_above_hull_meV_per_atom": 235}, "notes_on_the_results": {"notes": ["The valence top has only 18% of its weight near k = (0.07, 0.07, 0). So the gap is neither direct nor indirect, and may be that of an impurity level within BN's gap.", "The bowing has no value, since a band edge is unlike the end members'. Taken as they stand, the gaps would give 19.79 eV.", "That figure is of the gap from near k = (0.07, 0.07, 0) to X, which is 5.83 eV in BN and 2.10 in BP.", "Among measured and predicted phases the hull is of BN (P6_3/mmc) and BP (F-43m), and lies 54 meV per atom below the end members in this structure, from which the mixing energy is taken.", "The structure is the supercell's average, in BN's symmetry, and the atoms lie up to 0.32 Å from its sites. A learned potential took the relaxation's first steps, and DFT finished it.", "The formation energy is relative to α-rhombohedral B, N₂ molecules and black P (measured enthalpies usually start from red P or else from white P, which lies higher)."]}, "run_times": {"this_property": ["r²SCAN single point, 3 runs (2 atoms): from 4 s (9×9×9 k-mesh, spin-polarised) to 5 s (520 k-points) on 4 vCPUs, summing to 13 s.", "r²SCAN relaxation (2 atoms, 9×9×9 k-mesh, 5 steps): 3 s on 4 vCPUs (AMD EPYC 9R45).", "r²SCAN single point with band energies, 2 runs (2 atoms, 9×9×9 k-mesh): 2 s (bands at 5 k-points) and 3 s (bands at 146 k-points) on 4 vCPUs.", "The learned potential PET-MAD, first guess at the structure, which DFT may not use (2 atoms): 17 s on 4 vCPUs (AMD EPYC).", "r²SCAN single point, 3 runs (2 atoms): from 5 s (7×7×7 k-mesh, spin-polarised) to 9 s (520 k-points) on 4 vCPUs (Intel Xeon), summing to 19 s.", "r²SCAN relaxation (2 atoms, 7×7×7 k-mesh, 4 steps): 6 s on 4 vCPUs (Intel Xeon).", "r²SCAN relaxation (130 atoms, 2×2×2 k-mesh, 4 steps): 13 s on 16 vCPUs (AMD EPYC).", "r²SCAN single point with band energies, 4 runs (2 atoms): from 3 s (7×7×7 k-mesh, bands at 13 k-points) to 5 s (65 k-points, bands at 4 k-points) on 4 vCPUs (Intel Xeon), summing to 18 s.", "r²SCAN single point with band energies (130 atoms, 1 k-point, bands at 19 k-points): 36 s on 16 vCPUs (Intel Xeon).", "The learned potential PET-MAD, relaxations of the shaken end members, with the choice of their supercell (130 atoms): 36 s on 4 vCPUs (Intel Xeon).", "HSE06 single point with band energies, 4 runs (2 atoms, bands at 4 k-points): from 3 s (432 k-points) to 7 s (65 k-points) on 16 vCPUs, summing to 17 s.", "icet and the learned potential PET-MAD, search for a special quasirandom structure, and its relaxation to start DFT from (130 atoms): 38 s on 4 vCPUs (Intel Xeon).", "r²SCAN+SOC single point with band energies, 2 runs (2 atoms, 65 k-points, bands at 4 k-points): 5 to 7 s each on 4 vCPUs (Intel Xeon).", "HSE06 single point with unfolded bands (130 atoms, 1 k-point, bands at 4 k-points): 3.0 min on 16 vCPUs (AMD EPYC).", "Together these used 77 vCPU-minutes.", "Its runs, timed or not, include those on its pure end members."]}}